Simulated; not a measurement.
{"series": "Selective deposition: H₂ [hydrogen] on what Ru(dmbd)(CO)₃ [tricarbonyl(2,3-dimethylbutadiene)ruthenium] leaves on each surface", "what_changes": "the surface", "about": "These values are gathered from the members' own records, and the series may have further members that aren't given here. A pair of members is compared in the methods that have both. The methods disagree on it if two put it in opposite orders, each by more than any stated margin, and it's otherwise too close to tell if one is within that margin. Signs are counted likewise. A percentage is null where the mean size is within the margin. Agreement between methods doesn't show that they're right.", "quantities": [{"quantity": "the whole molecule's adsorption energy, in eV", "methods_and_checks": ["Plane-wave PAW DFT on slabs in the DFT code. Learned potentials proposed the structures, r²SCAN+rVV10 converged them, and any other method is a single point on those. Energies have no zero-point terms. The fastest of the searched reactions is taken for each member, by transition-state theory at 250 °C and 10 Pa, so its sort can change along the series. No rate can exceed the gas's collisions with a site. A star marks what is bound to the surface, and an amorphous face is one small patch, whose sites may not be typical. A product can fall back until its by-product leaves, or until a further step uses it up, which is assumed to take a second. An H atom that splits off an arriving molecule on a metal is assumed not to return. This method's transition states missed our check against measurements: r²SCAN+rVV10 put 18 of 19, mostly of small molecules on silicon and metals, lower against the gas than experiments do, and was off by 0.38 eV on average (76% of their mean size, or 3.7 decades in a rate at 250 °C), and rev-vdW-DF2 by 0.30 eV (59%). A second check judged r²SCAN+rVV10's mean errors by pass marks that we fixed beforehand. Its measurements are mostly of small molecules, and its desorptions mostly of weakly bound ones, near 200 K. The 55 free-energy barriers to desorption from metals were 22% off, mostly too high, which passes, but is no better than guessing one value for all (rev-vdW-DF2 was 30% off, mostly too low, and misses). Without Au and Ag r²SCAN+rVV10's error is 32%, which would miss. The 31 on bare oxides and graphite were 18% off, which passes (rev-vdW-DF2 was 29% off, and misses). The 20 prefactors of desorption were 1.5 decades off, mostly too high, which only just passes, but is no better than guessing one value for all. The 16 free-energy barriers to a first reaction on metals were 26% off, mostly too low, which misses (rev-vdW-DF2 was 26% off, mostly too low, and misses). The 14 free-energy barriers to a layer's decomposition on metals were 51% off, mostly too high, which misses, and is no better than guessing one value for all (rev-vdW-DF2 was 50% off, and misses). The worst was four times too high, in a perfect layer that left its fragments no free site, and 3 more layers gave no value. The 10 chances that a precursor reacts at a collision were 4.2 decades off, too high in 8, which misses, and is no better than guessing one value for all (rev-vdW-DF2 was 4.0 decades off, too high in 8, and misses). About half of those references are our estimates from the dose that saturates a face, whereas the calculation is for its best site. The 12 chances that H₂ or CH₄ reacts at a collision with a metal were 1.6 decades off, too high in 12, which passes (rev-vdW-DF2 was 1.0 decades off, too high in 10, and passes). The 43 full layers' densities were 27% off, which misses. On metals the outcome was right for 42 of 43 molecules that react on heating, and 18 of 27 that leave whole, which misses. Another 5 of its slowest cases hadn't ended. No rate was checked for a precursor of Mo, Ru or Hf, on a native oxide, or for any precursor on a layer. These are calculated steps on ideal slabs, and no forecast of whether or where a film grows, even where the methods agree. A rule that we built on such steps called 22 of 50 published cases of selective deposition rightly (44%), where always saying “no selectivity” gets 25."], "members": [{"member": "AlN(0001), with NH₂ on three in four of the top Al atoms and NH₃ on the rest", "note": "The fragment is taken as given. By r²SCAN+rVV10 at 250 °C and 10 Pa it forms at 10^-12.2 s⁻¹ for each site. That first reaction has doubts of its own.", "r²SCAN+rVV10": -0.08, "rev-vdW-DF2": -0.08, "optB88-vdW": -0.12, "HSE06-D3(BJ)": -0.09, "ωB97M-V": -0.09}, {"member": "Si(100)-(2×1), with one H on each dimer atom", "note": "The fragment is taken as given. By r²SCAN+rVV10 at 250 °C and 10 Pa it forms at 10^-11.7 s⁻¹ for each site. Our H-terminated Si(100) is taken to keep all its H, but a dimer's loss of H₂ costs only 2.2 eV on average in r²SCAN+rVV10. So a hot face has some bare dimers, whose reactions are left out, and can outweigh those that are given.", "r²SCAN+rVV10": -0.07, "rev-vdW-DF2": -0.08, "optB88-vdW": -0.1, "HSE06-D3(BJ)": -0.1, "ωB97M-V": -0.11}, {"member": "amorphous Al₂O₃ with 7.2 OH per nm²", "note": "The fragment is taken as given. By r²SCAN+rVV10 at 250 °C and 10 Pa it forms at 10^-7.8 s⁻¹ for each site.", "r²SCAN+rVV10": -0.1, "rev-vdW-DF2": -0.11, "optB88-vdW": -0.14, "HSE06-D3(BJ)": -0.13, "ωB97M-V": -0.12}, {"member": "amorphous HfO₂ with 6.7 OH per nm²", "note": "The fragment is taken as given. By r²SCAN+rVV10 at 250 °C and 10 Pa it forms at 10^-8.7 s⁻¹ for each site. That first reaction has doubts of its own.", "r²SCAN+rVV10": -0.13, "rev-vdW-DF2": -0.1, "optB88-vdW": -0.14, "HSE06-D3(BJ)": -0.13, "ωB97M-V": -0.12}, {"member": "amorphous Ta₂O₅ with 4.7 OH per nm²", "note": "D3's coefficients for Ru switch near these structures, by a step of about 0.09 eV for each such atom, so HSE06-D3(BJ)'s values are less sure. The fragment is taken as given. By r²SCAN+rVV10 at 250 °C and 10 Pa it forms at 10^0.2 s⁻¹ for each site, and falls back at 10^4.7 s⁻¹. That first reaction has doubts of its own.", "r²SCAN+rVV10": -0.11, "rev-vdW-DF2": -0.11, "optB88-vdW": -0.15, "HSE06-D3(BJ)": -0.14, "ωB97M-V": -0.14}, {"member": "amorphous WO₃ with 4.1 OH per nm² (a model of tungsten's native oxide)", "note": "D3's coefficients for W switch near these structures, by a step of about 0.12 eV for each such atom, so HSE06-D3(BJ)'s values are less sure. The fragment is taken as given. By r²SCAN+rVV10 at 250 °C and 10 Pa it forms at 10^-0.5 s⁻¹ for each site, and falls back at 10^6.4 s⁻¹.", "r²SCAN+rVV10": -0.11, "rev-vdW-DF2": -0.12, "optB88-vdW": -0.16, "HSE06-D3(BJ)": -0.15, "ωB97M-V": -0.11}, {"member": "hydroxylated monoclinic ZrO₂(-111), with 4.5 bridging OH per nm²", "note": "D3's coefficients for Ru switch near these structures, by a step of about 0.12 eV for each such atom, so HSE06-D3(BJ)'s values are less sure. The fragment is taken as given. By r²SCAN+rVV10 at 250 °C and 10 Pa it forms at 10^-7.0 s⁻¹ for each site.", "r²SCAN+rVV10": -0.2, "rev-vdW-DF2": -0.16, "optB88-vdW": -0.2, "HSE06-D3(BJ)": -0.21}, {"member": "methylated amorphous SiO₂ (a model of SiOCH), with 2.8 Si–CH₃ and 1.4 OH per nm²", "note": "The fragment is taken as given. By r²SCAN+rVV10 at 250 °C and 10 Pa it forms at 10^-7.8 s⁻¹ for each site, and falls back at 10^1.6 s⁻¹.", "r²SCAN+rVV10": -0.07, "rev-vdW-DF2": -0.08, "optB88-vdW": -0.1, "HSE06-D3(BJ)": -0.08, "ωB97M-V": -0.08}, {"member": "wurtzite CoO(0001) with 5.7 bridging OH per nm² (a model of cobalt's native oxide)", "note": "The fragment is taken as given. By r²SCAN+rVV10 at 250 °C and 10 Pa it forms at 10^-7.1 s⁻¹ for each site. On the cobalt oxide, rev-vdW-DF2 and optB88-vdW nearly close the slab's gap (to 0.1 and 0.2 eV, against 0.9 in r²SCAN+rVV10 and 2.6 in HSE06-D3(BJ)), so their values there deserve less trust. For two layers' loss by heat they put the products 0.4 to 1.1 eV (18 to 36%) below r²SCAN+rVV10's, where HSE06-D3(BJ) put them 0.3 eV above.", "r²SCAN+rVV10": -0.12, "rev-vdW-DF2": -0.07, "optB88-vdW": -0.1, "HSE06-D3(BJ)": -0.13}, {"member": "β-Si₃N₄(0001) with 6.0 OH and 6.0 NH per nm²", "note": "The fragment is taken as given. By r²SCAN+rVV10 at 250 °C and 10 Pa it forms at 10^-9.9 s⁻¹ for each site.", "r²SCAN+rVV10": -0.08, "rev-vdW-DF2": -0.08, "optB88-vdW": -0.11, "HSE06-D3(BJ)": -0.1, "ωB97M-V": -0.09}]}, {"quantity": "the energy of the fastest reaction's top, from the reactants, in eV"}, {"quantity": "the fastest reaction's barrier from the bound molecule, in eV"}, {"quantity": "the fastest reaction's effective free-energy barrier G at 250 °C and 10 Pa, in eV, such that its rate for a site is (kT/h) exp(−G/kT)"}]}